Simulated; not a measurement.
{"material": "amorphous SiO₂/largely crystalline HfO₂ with an oxide layer of 50% B and 50% P", "family": "dipole layers between amorphous silica and largely crystalline hafnia", "design": {"dopant": "P", "codopant": "B", "share": 50}, "added_cations_1e14_per_cm2": {"B": 3.63, "P": 3.63}, "method": "Learned potentials made this structure. NEP89 quenched the two films, and PET-MAD relaxed them, and then, with every mass set to 25 u, melted the middle of the stack at 5000 K, held it at 3200 K for 4.5 ps, cooled it to 1400 K in 9 ps and then to 100 K, and relaxed it. r²SCAN at 500 eV (PAW, Γ point, dipole correction) then relaxed it for up to 12 steps, towards 0.12 eV/Å. Atoms tagged 0 stayed where the potentials put them, and those tagged 2 moved as one body. The undoped stacks' and crystalline oxides' values were calculated beforehand in the DFT code, with the same PAW files. A threshold shift is the vacuum step of a blank, which is the same stack with a layer of HfO₂, less this stack's. In trials with P alone, no chain of bonds joined the silica to the hafnia in 3 of 16 cells. The shift of such a cell is that of two separate faces with the oxide between them, and not of a bonded gate stack.", "check_against_measurements": "This method missed its check: for six elements, differences between mean shifts were 0.32 V off, where 0.25 was allowed and predicting no change gives 0.44. That supports a large change's direction, and not its size. The other quantities are unchecked. No measured shift was compared for B. No measured shift was compared for P.", "limits": "There is no silicon channel, gate metal or fixed charge, and the layer was put at the interface by hand. The potentials have no explicit long-range electrostatics. PET-MAD's energies favour large dipoles more than r²SCAN's do, so it probably exaggerates differences between layers. The slab's free faces can set its gap. The melt's height is fixed by an assumed volume for each oxide, which the added thickness mostly repeats.", "note": "This is one small glass. Its step scatters from glass to glass by 0.6 to 1.2 V, depending on the layer, so only the mean of many is a prediction. A state's shares are as the DFT code divides it among the atoms, and another division would give other shares.", "zero_of_the_shifts": "The blank only adds HfO₂ to HfO₂, which should shift nothing, yet its vacuum step lies 0.26 ± 0.05 V from that of the stack with no layer, for an unknown cause. So the zero of these shifts is unsure by about that much, and those from the blank were mostly more negative than the measured ones.", "threshold_shift_of_all_cells_V": {"mean": -0.343, "standard_error": 0.113, "cells": 126, "mean_from_the_stack_with_no_layer": -0.078}, "r2SCAN": {"vacuum_step_hafnia_less_silica_eV": 0.336, "slab_gap_eV": 3.747, "highest_filled_state_shares": {"O": 0.95, "Si": 0.0, "Hf": 0.05, "B": 0.0, "P": 0.0}, "lowest_empty_state_shares": {"O": 0.67, "Si": 0.32, "Hf": 0.0, "B": 0.0, "P": 0.0}, "threshold_shift_V": -1.352, "largest_force_left_eV_per_angstrom": 0.094, "dopants": {"B": {"effective_coordination_number": 2.9, "oxygen_bond_angstrom": 1.366, "share_of_its_oxygens_on_Si": 0.08, "share_of_its_oxygens_on_Hf": 0.58}, "P": {"effective_coordination_number": 3.86, "oxygen_bond_angstrom": 1.535, "share_of_its_oxygens_on_Si": 0.14, "share_of_its_oxygens_on_Hf": 0.43}}, "Si_O_Si_bridges": 46, "oxygens_on_one_Si": 4, "O_O_bonds": 0}, "structure_from_the_learned_potentials": {"cell_angstrom": [10.5, 10.5, 30.0], "elements": "O Si O O O Si Si Si Si O O Si O O O O Si O O O O O O Si O Si O O O O O Si O O O O Si O O Si O O Si O Si Si O O O Si Si Si Si O Si Si O Si O O O Si Si O O O O O O O O O O Hf O O O Hf Hf Hf O O O Hf O O O O Hf Hf Hf Hf O Hf Hf O O O O O Hf Hf O O O Hf Hf Hf O O O O O O O Hf O O O O O O O Hf O O Hf Hf Hf O O Hf O O O O Hf O O O O O O Hf O O O B O O O B P P O O B P O B P O O O O O O O", "tags": "100111011111110000011000110101110111101010111000010100011101000001110001222211122121211111112122112221212221222211121112211212122111221122112212111111111111111111111111", "positions_angstrom": [[7.745, 0.983, 12.146], [4.524, 10.298, 6.088], [1.972, 4.996, 6.634], [3.618, 0.29, 10.037], [1.099, 3.388, 9.713], [4.382, 1.489, 10.869], [3.104, 3.962, 7.204], [9.73, 5.591, 11.993], [4.73, 8.116, 11.42], [0.902, 9.057, 10.329], [7.745, 8.595, 11.646], [0.792, 10.22, 11.525], [4.117, 1.227, 12.46], [8.935, 2.287, 10.194], [4.598, 0.019, 7.726], [3.506, 0.895, 5.425], [0.924, 6.164, 7.099], [7.426, 4.479, 6.481], [9.435, 8.549, 8.798], [10.239, 6.755, 10.955], [5.789, 7.017, 11.93], [1.912, 10.171, 7.03], [0.801, 6.593, 8.669], [9.848, 1.529, 6.432], [10.251, 5.692, 13.564], [7.314, 7.03, 11.453], [3.828, 8.836, 5.864], [7.036, 6.66, 18.709], [4.62, 3.964, 6.537], [0.641, 1.322, 11.133], [2.361, 4.984, 11.338], [0.114, 7.744, 9.66], [3.237, 8.404, 8.383], [5.968, 1.566, 10.437], [3.339, 7.292, 11.43], [4.012, 5.418, 13.385], [3.556, 10.321, 13.091], [7.57, 10.186, 7.681], [7.159, 3.751, 11.003], [2.565, 8.672, 6.908], [9.888, 9.876, 12.296], [9.697, 3.078, 6.839], [7.447, 2.118, 10.948], [4.636, 9.262, 12.516], [2.929, 6.074, 12.392], [2.15, 1.126, 6.308], [9.974, 0.565, 7.746], [9.91, 5.659, 6.715], [6.497, 2.114, 7.068], [2.597, 3.983, 10.046], [7.138, 0.727, 6.498], [8.43, 10.07, 11.618], [8.919, 4.444, 7.187], [8.658, 4.427, 8.806], [4.135, 9.626, 9.011], [7.29, 4.698, 9.659], [5.13, 8.737, 9.97], [10.425, 2.741, 10.662], [6.092, 4.233, 8.683], [2.049, 10.056, 12.512], [2.488, 2.455, 7.204], [8.942, 10.105, 8.564], [6.124, 3.7, 7.14], [1.508, 7.546, 6.425], [8.492, 1.073, 5.653], [7.306, 6.296, 9.989], [8.509, 10.45, 10.054], [10.072, 4.046, 11.645], [3.309, 4.565, 8.67], [6.03, 0.002, 5.552], [0.724, 1.404, 5.575], [3.635, 2.867, 10.546], [3.633, 2.762, 22.757], [5.383, 3.878, 23.038], [0.136, 5.288, 22.556], [5.376, 5.249, 24.507], [1.717, 6.787, 20.616], [7.187, 0.32, 20.421], [6.976, 7.636, 20.468], [7.136, 1.295, 24.148], [7.134, 0.039, 22.566], [8.963, 1.257, 20.604], [1.882, 10.499, 24.52], [5.296, 2.962, 19.306], [7.131, 8.012, 22.749], [5.379, 1.351, 20.691], [2.086, 1.457, 20.71], [3.704, 1.819, 18.863], [1.78, 8.324, 19.262], [3.692, 0.269, 20.384], [0.143, 5.44, 20.468], [2.415, 5.494, 17.337], [3.622, 5.289, 22.557], [8.947, 2.844, 19.133], [8.887, 3.877, 23.041], [8.88, 5.252, 24.508], [1.922, 4.159, 20.95], [5.128, 4.119, 20.877], [8.889, 10.5, 24.518], [5.384, 0.0, 24.521], [5.381, 9.13, 23.048], [3.675, 5.726, 20.484], [3.63, 0.038, 22.564], [7.685, 9.846, 18.485], [0.136, 2.762, 22.759], [3.627, 6.54, 24.142], [1.884, 3.88, 23.045], [2.048, 3.021, 19.273], [0.135, 0.04, 22.56], [0.13, 8.014, 22.752], [5.387, 2.442, 24.568], [1.876, 7.693, 24.572], [9.295, 3.904, 20.823], [8.93, 6.458, 19.978], [7.098, 2.085, 19.094], [3.635, 1.293, 24.148], [3.102, 6.94, 18.478], [1.51, 9.161, 16.398], [5.218, 6.824, 20.806], [1.886, 2.442, 24.575], [5.381, 7.69, 24.57], [8.395, 4.662, 18.404], [3.78, 5.613, 15.797], [7.128, 6.543, 24.137], [6.26, 1.932, 15.409], [7.126, 5.288, 22.552], [3.306, 10.214, 16.633], [8.882, 9.13, 23.044], [0.136, 1.291, 24.148], [0.922, 4.832, 18.709], [0.438, 7.323, 17.594], [0.31, 0.459, 20.451], [7.138, 2.763, 22.754], [8.877, 7.692, 24.569], [3.638, 4.477, 18.843], [3.255, 9.66, 18.656], [1.879, 9.13, 23.045], [3.629, 8.013, 22.758], [2.17, 3.441, 17.074], [5.695, 9.316, 20.724], [1.88, 5.25, 24.519], [8.885, 2.443, 24.575], [8.421, 9.12, 20.945], [0.129, 6.544, 24.142], [9.12, 1.178, 17.464], [5.448, 4.224, 14.796], [1.86, 6.823, 13.467], [6.27, 0.71, 16.114], [2.133, 1.222, 16.508], [8.208, 6.016, 12.329], [9.418, 9.204, 16.64], [8.128, 5.881, 18.936], [5.29, 3.087, 15.837], [0.751, 6.397, 14.465], [2.027, 9.431, 20.95], [1.158, 5.54, 15.599], [4.36, 5.162, 14.692], [8.436, 10.372, 17.278], [5.226, 0.292, 16.814], [2.686, 2.432, 16.394], [0.236, 8.378, 16.53], [0.033, 7.69, 15.065], [5.561, 3.489, 17.243], [7.454, 10.478, 16.043], [0.272, 9.612, 19.054], [0.323, 2.081, 19.072], [3.84, 2.56, 15.587], [3.585, 10.13, 14.667]]}, "structure_after_r2SCAN": {"cell_angstrom": [10.5, 10.5, 30.0], "elements": "O Si O O O Si Si Si Si O O Si O O O O Si O O O O O O Si O Si O O O O O Si O O O O Si O O Si O O Si O Si Si O O O Si Si Si Si O Si Si O Si O O O Si Si O O O O O O O O O O Hf O O O Hf Hf Hf O O O Hf O O O O Hf Hf Hf Hf O Hf Hf O O O O O Hf Hf O O O Hf Hf Hf O O O O O O O Hf O O O O O O O Hf O O Hf Hf Hf O O Hf O O O O Hf O O O O O O Hf O O O B O O O B P P O O B P O B P O O O O O O O", "tags": "100111011111110000011000110101110111101010111000010100011101000001110001222211122121211111112122112221212221222211121112211212122111221122112212111111111111111111111111", "positions_angstrom": [[7.743, 0.974, 12.137], [4.524, 10.298, 6.088], [1.972, 4.996, 6.634], [3.625, 0.276, 10.032], [1.078, 3.367, 9.662], [4.406, 1.49, 10.835], [3.104, 3.962, 7.204], [9.808, 5.611, 12.013], [4.829, 8.08, 11.27], [0.911, 9.071, 10.323], [7.835, 8.582, 11.628], [0.819, 10.241, 11.524], [4.172, 1.226, 12.417], [8.948, 2.303, 10.213], [4.598, 0.019, 7.726], [3.506, 0.895, 5.425], [0.924, 6.164, 7.099], [7.426, 4.479, 6.481], [9.435, 8.549, 8.798], [10.243, 6.77, 10.935], [5.875, 7.054, 11.93], [1.912, 10.171, 7.03], [0.801, 6.593, 8.669], [9.848, 1.529, 6.432], [10.425, 5.838, 13.523], [7.4, 7.017, 11.474], [3.828, 8.836, 5.864], [7.593, 6.983, 18.335], [4.62, 3.964, 6.537], [0.667, 1.344, 11.139], [2.31, 4.975, 11.252], [0.122, 7.755, 9.659], [3.237, 8.404, 8.383], [5.989, 1.57, 10.394], [3.488, 7.193, 11.14], [4.134, 5.351, 13.09], [3.623, 10.295, 12.996], [7.57, 10.186, 7.681], [7.161, 3.744, 11.009], [2.565, 8.672, 6.908], [9.921, 9.913, 12.3], [9.697, 3.078, 6.839], [7.456, 2.112, 10.949], [4.626, 9.249, 12.304], [3.03, 6.07, 12.19], [2.15, 1.126, 6.308], [9.974, 0.565, 7.746], [9.91, 5.659, 6.715], [6.497, 2.114, 7.068], [2.575, 3.951, 10.008], [7.138, 0.727, 6.498], [8.464, 10.078, 11.621], [8.919, 4.444, 7.187], [8.658, 4.427, 8.806], [4.135, 9.626, 9.011], [7.295, 4.688, 9.669], [5.238, 8.743, 9.841], [10.439, 2.753, 10.674], [6.092, 4.233, 8.683], [2.082, 10.08, 12.496], [2.488, 2.455, 7.204], [8.942, 10.105, 8.564], [6.124, 3.7, 7.14], [1.508, 7.546, 6.425], [8.492, 1.073, 5.653], [7.342, 6.28, 10.009], [8.537, 10.466, 10.053], [10.126, 4.057, 11.67], [3.309, 4.565, 8.67], [6.03, 0.002, 5.552], [0.724, 1.404, 5.575], [3.622, 2.842, 10.496], [4.12, 3.025, 22.43], [5.87, 4.142, 22.712], [0.623, 5.552, 22.23], [5.863, 5.513, 24.181], [2.183, 7.03, 20.301], [7.663, 0.615, 20.125], [7.472, 7.913, 20.13], [7.622, 1.559, 23.821], [7.62, 0.302, 22.239], [9.437, 1.534, 20.278], [2.369, 10.763, 24.193], [5.754, 3.196, 18.969], [7.617, 8.276, 22.422], [5.845, 1.63, 20.364], [2.567, 1.696, 20.397], [4.177, 1.996, 18.511], [2.215, 8.554, 18.96], [4.184, 0.497, 20.093], [0.624, 5.678, 20.145], [2.91, 5.664, 17.052], [4.108, 5.553, 22.23], [9.436, 3.116, 18.805], [9.373, 4.141, 22.715], [9.366, 5.516, 24.182], [2.402, 4.401, 20.62], [5.595, 4.363, 20.536], [9.375, 10.763, 24.191], [5.87, 0.264, 24.195], [5.867, 9.394, 22.722], [4.165, 5.96, 20.173], [4.117, 0.301, 22.238], [8.09, 10.158, 18.164], [0.622, 3.026, 22.432], [4.113, 6.804, 23.815], [2.37, 4.143, 22.718], [2.52, 3.221, 18.966], [0.622, 0.304, 22.234], [0.616, 8.278, 22.425], [5.874, 2.706, 24.241], [2.362, 7.956, 24.245], [9.786, 4.151, 20.5], [9.379, 6.706, 19.743], [7.577, 2.392, 18.778], [4.121, 1.556, 23.821], [3.515, 7.172, 18.123], [1.938, 9.253, 16.332], [5.705, 7.074, 20.408], [2.373, 2.706, 24.248], [5.868, 7.954, 24.243], [8.946, 4.961, 18.087], [4.211, 5.792, 15.458], [7.615, 6.806, 23.811], [6.675, 2.104, 14.984], [7.613, 5.552, 22.226], [3.732, 10.399, 16.461], [9.368, 9.394, 22.718], [0.622, 1.555, 23.822], [1.403, 5.028, 18.387], [0.652, 7.513, 17.45], [0.778, 0.71, 20.144], [7.624, 3.027, 22.428], [9.363, 7.956, 24.242], [4.122, 4.696, 18.518], [3.761, 9.83, 18.418], [2.366, 9.394, 22.718], [4.115, 8.277, 22.431], [2.681, 3.616, 16.756], [6.162, 9.594, 20.423], [2.367, 5.514, 24.192], [9.371, 2.706, 24.248], [8.902, 9.404, 20.603], [0.616, 6.808, 23.815], [9.528, 1.47, 17.105], [5.812, 4.365, 14.393], [2.043, 6.933, 13.227], [6.701, 0.896, 15.72], [2.543, 1.385, 16.192], [8.275, 5.994, 12.357], [9.843, 9.496, 16.368], [8.648, 6.173, 18.623], [5.691, 3.231, 15.443], [1.004, 6.567, 14.323], [2.486, 9.676, 20.631], [1.513, 5.726, 15.42], [4.678, 5.25, 14.352], [8.852, 10.658, 16.958], [5.65, 0.48, 16.404], [3.122, 2.584, 16.065], [0.594, 8.577, 16.396], [0.392, 7.898, 14.9], [5.97, 3.634, 16.844], [7.902, 10.703, 15.693], [0.724, 9.869, 18.749], [0.795, 2.303, 18.737], [4.248, 2.679, 15.208], [3.81, 10.02, 14.53]]}, "run_times": ["melt and quench of 2 cells with the learned potential PET-MAD, 64 runs (168 atoms): 2,124 to 6,098 s each on 4 vCPUs (AMD EPYC, Intel Xeon).", "r²SCAN relaxation, 128 runs (168 atoms): 118 to 1,279 s each on 16 vCPUs (AMD EPYC, Intel Xeon).", "HSE06 single point, 4 runs (168 atoms): 417 to 1,063 s each on 16 vCPUs (AMD EPYC, Intel Xeon)."]}